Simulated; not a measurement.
{"formula": "La5Sn2C2", "space_group": "Pbam", "property": "orbital make-up of the electronic states", "method": {"name": "r²SCAN, with Löwdin's projections of the states", "program": "our DFT code", "known_error": "In our tests on 61 crystals, our DFT code and VASP agreed within 0.05 eV on a centre and 1 point on a share nine times in ten, but another choice of orbitals often changes a share by 10 to 60% of itself, and typically moves a centre by 0.1 eV, or by 0.3 for an early metal's d and 0.7 for a metal's p."}, "notes": ["Our DFT code projects the states on free atoms' orbitals, made orthogonal by Löwdin's method, and our own script averages over energy, so counts and shares are approximate.", "A shell's centre is the mean energy of the middle 80% of its filled states, over all its element's atoms, and its marks are the means around their 10% and 90% points. Its count includes its share of the bonds, so a formally empty shell has one too.", "Energies are from the Fermi level, and states are counted down to −12 eV, or −17 for La 5d, Sn 5s, Sn 5p and C 2p. A shell may have gaps between its marks, so its centre is a mean and needn't be a level. Weight in a distant band can pull a mark far out, and the centre too.", "Densities of states are of both spins, and are converged to about 5%, except beside narrow peaks and in dips. Those at the Fermi level are averaged over about 0.1 eV, so beside a steep edge they take in its tail.", "The rest of the states lies in shells that aren't named, such as most elements' outer s, or in no orbital, as between the atoms. Most metals' empty p shells aren't projected on, so their neighbours' counts and shares take in part of that weight.", "The d shell of La is wide enough to take in part of the neighbours' states, so its weight in the filled states and at the Fermi level can be too high.", "The f shell of La is empty in the free atom, so its count is mixed in from other states, and its weight in the filled states and at the Fermi level depends much on the projection.", "These states are calculated without spin–orbit coupling, which would split Sn 5p.", "The remaining notes are on the crystal's structure and ground state.", "r²SCAN can give a metal moments that are too large, or that the real one lacks, and can choose the wrong order."], "structure": {"cell": {"a": 8.627, "b": 13.323, "c": 4.449}, "sites": [["La", "2a", 0, 0, 0], ["La", "4g", 0.1664, 0.2935, 0], ["La", "4h", 0.162, 0.5579, 0.5], ["Sn", "4h", 0.0519, 0.8256, 0.5], ["C", "4g", 0.0403, 0.4559, 0]], "relaxed_in": "r²SCAN", "starting_structure": "a calculated one from the Open Quantum Materials Database"}, "values": {"filled_shells": {"La 5d": {"electrons_per_atom": 2.0, "centre_eV": -1.85, "lower_mark_eV": -6.0, "upper_mark_eV": -0.5}, "La 4f": {"electrons_per_atom": 0.1, "centre_eV": -1.46, "lower_mark_eV": -5.1, "upper_mark_eV": -0.3}, "Sn 5s": {"electrons_per_atom": 1.4, "centre_eV": -6.89, "lower_mark_eV": -7.3, "upper_mark_eV": -6.2}, "Sn 5p": {"electrons_per_atom": 3.0, "centre_eV": -1.53, "lower_mark_eV": -2.4, "upper_mark_eV": -0.8}, "C 2p": {"electrons_per_atom": 3.0, "centre_eV": -3.92, "lower_mark_eV": -8.9, "upper_mark_eV": -1.0}}, "states_at_the_fermi_level_per_eV_per_atom": 0.29, "mean_states_per_eV_per_atom_in_ranges_from_the_fermi_level": {"−1.5 to 0 eV": 0.79, "−0.3 to 0 eV": 0.27, "0 to 0.3 eV": 0.51, "0 to 1.5 eV": 0.99}, "shares_at_the_fermi_level_percent": {"La 5d": 68, "La 4f": 8, "Sn 5p": 7, "C 2p": 6, "the rest": 11}, "states_at_the_fermi_level_per_eV_per_atom_of_its_element": {"La 5d": 0.36, "La 4f": 0.042, "Sn 5s": 0.002, "Sn 5p": 0.089, "C 2p": 0.084}}, "ground_state": {"method": "r²SCAN", "program": "our DFT code", "energy_above_hull_meV_per_atom": 5, "magnetic_order": "antiferromagnetic"}, "notes_on_the_results": {"notes": ["Within 1.5 eV of the Fermi level the density of states, per eV and atom and averaged over about 0.1 eV, is highest (1.47) at the upper end of that range. Within 1.5 eV of the Fermi level it is lowest (0.24) at −0.10 eV."]}, "run_times": {"this_property": ["Our DFT code, r²SCAN single point with density of states (36 atoms, 48 k-points, 320-point k-mesh for the density of states, spin-polarised): 6.7 min on 16 vCPUs (AMD EPYC)."]}}